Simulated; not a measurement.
{"formula": "C8H16B2CaN4", "space_group": "Ccce", "property": "orbital make-up of the electronic states", "method": {"name": "r²SCAN+rVV10, with Löwdin's projections of the states", "program": "our DFT code", "known_error": "In our tests on 61 crystals, our DFT code and VASP agreed within 0.05 eV on a centre and 1 point on a share nine times in ten, but another choice of orbitals often changes a share by 10 to 60% of itself, and typically moves a centre by 0.1 eV, or by 0.3 for an early metal's d and 0.7 for a metal's p."}, "notes": ["Our DFT code projects the states on free atoms' orbitals, made orthogonal by Löwdin's method, and our own script averages over energy, so counts and shares are approximate.", "A shell's centre is the mean energy of the middle 80% of its filled states, over all its element's atoms, and its marks are the means around their 10% and 90% points. Its count includes its share of the bonds, so a formally empty shell has one too.", "What a shell has below the lowest energy that is counted, as in the 2s bands of N, O and F, is left out, so its count can be short.", "Energies are from the valence-band top, and states are counted down to −12 eV. A shell may have gaps between its marks, so its centre is a mean and needn't be a level. Weight in a distant band can pull a mark far out, and the centre too.", "The shares of the highest filled and the lowest empty state are means over any states that are degenerate with them. Those within 0.3 eV can differ, since a flatter band nearby can outweigh that state.", "The rest of the states lies in shells that aren't named, such as most elements' outer s, or in no orbital, as between the atoms. Most metals' empty p shells aren't projected on, so their neighbours' counts and shares take in part of that weight.", "The empty d shell of Ca is projected on for the shares, and not for the counts.", "The d shell of Ca is wide enough to take in part of the neighbours' states, so its weight in the filled states can be too high.", "The remaining notes are on the crystal's structure and ground state.", "The gap in r²SCAN+rVV10 is typically 20 to 30% too narrow, by our tests."], "values": {"filled_shells": {"B 2p": {"electrons_per_atom": 2.8, "centre_eV": -0.49, "lower_mark_eV": -1.1, "upper_mark_eV": -0.2}, "C 2p": {"electrons_per_atom": 2.8, "centre_eV": -4.91, "lower_mark_eV": -9.8, "upper_mark_eV": -0.7}, "N 2p": {"electrons_per_atom": 3.6, "centre_eV": -3.85, "lower_mark_eV": -9.4, "upper_mark_eV": -0.7}, "H 1s": {"electrons_per_atom": 0.9, "centre_eV": -3.2, "lower_mark_eV": -7.6, "upper_mark_eV": -0.2}}, "shares_within_0.3_eV_of_the_valence_band_top_percent": {"H 1s": 36, "B 2p": 35, "C 2p": 14, "N 2p": 11, "Ca 3d": 1, "the rest": 4}, "shares_within_0.3_eV_of_the_conduction_band_bottom_percent": {"N 2p": 52, "C 2p": 41, "Ca 3d": 3, "the rest": 3}, "shares_of_the_highest_filled_state_percent": {"H 1s": 30, "B 2p": 28, "C 2p": 22, "N 2p": 14, "the rest": 5}, "shares_of_the_lowest_empty_state_percent": {"N 2p": 50, "C 2p": 41, "Ca 3d": 4, "the rest": 4}}, "structure": {"origin_choice": 2, "cell": {"a": 10.288, "b": 10.919, "c": 11.073}, "sites": [["Ca", "4a", 0, 0.25, 0.25], ["B", "8e", 0.2699, 0.25, 0.25], ["C", "16i", 0.0783, 0.0973, 0.5085], ["C", "16i", 0.0673, 0.0135, 0.6021], ["N", "16i", 0.0108, 0.0839, 0.4063], ["H", "16i", 0.1222, 0.0261, 0.6847], ["H", "16i", 0.1417, 0.1761, 0.5169], ["H", "16i", 0.1641, 0.1807, 0.8107], ["H", "16i", 0.2012, 0.1896, 0.1812]], "relaxed_in": "r²SCAN+rVV10", "starting_structure": "a measured one from the Crystallography Open Database"}, "ground_state": {"method": "r²SCAN+rVV10", "program": "our DFT code", "energy_above_hull_meV_per_atom": 366, "magnetic_order": "none"}, "notes_on_the_results": {"notes": ["The remaining notes are on the crystal's structure and ground state.", "Its volume ends 6% smaller than in the measured structure from which it began. The calculation leaves out thermal and zero-point expansion."]}, "run_times": {"this_property": ["Our DFT code, r²SCAN+rVV10 single point with density of states, 2 runs (62 atoms, 48 k-points, 320-point k-mesh for the density of states): 46 to 59 s each on 16 vCPUs (AMD EPYC).", "Of these, the runs added for the analysis of the shells (methods run: r²SCAN+rVV10) used 16 vCPU-minutes.", "Of these, the runs added for the analysis of the band edges (methods run: r²SCAN+rVV10) used 12 vCPU-minutes.", "A calculation may also rest on runs that weren't added for it."]}}